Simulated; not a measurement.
{"formula": "HgCdTeSe", "space_group": "R3m", "property": "optical response and colour of a metal", "method": {"name": "r²SCAN+rVV10", "program": "dft", "known_error": "In our tests on 21 metals, its reflectance near 633 nm missed the measured one by 4 percentage points in the median, but by 19 to 28 in copper, TiN and AuAl₂, and in an earlier test by 38 in VN."}, "notes": ["The spectrum is that of independent particles, without local fields or spin–orbit coupling. The free electrons' damping isn't calculated, but taken as 0.1 eV. The transitions between bands are smeared by 0.1 eV, and their lifetimes, which would smooth peaks and dips, are left out.", "A reflectance is a flat surface's at normal incidence, and the colour is that of its mirror reflection in daylight. They and ε are means over polarisations. The film is free-standing and has that mean ε, and the sunlight is AM1.5G. The sphere is far smaller than the wavelength, and a value for a range is a mean over photon energy."], "caution": "Some of these results are doubtful; see the notes after them.", "values": {"unscreened_plasma_energy_of_free_electrons_eV": null, "polarisation_of_plasmon_and_onset": "none, as they are those of the mean ε", "lowest_plasmon_eV": null, "interband_onset_eV": null, "reflectance_percent": {"450 nm": 33, "550 nm": 32, "633 nm": 30, "650 nm": 30}, "permittivity_at_633_nm": {"ε1": 11, "ε2": 4.0}, "interband_ε2": {"0.5 eV": 2.2, "0.75 eV": 2.2, "1 eV": 2.2, "1.25 eV": 2.2, "1.5 eV": 2.4, "2 eV": 4.1, "3 eV": 7.3, "5 eV": 7.9}, "colour_CIELAB": {"L*": 64, "a*": -3, "b*": -1, "C*": 4}, "sunlight_absorbed_by_an_opaque_piece_percent": 71, "daylight_through_a_10_nm_film_percent": 50, "width_of_hyperbolic_range_eV": 0.0, "absorption_of_a_small_sphere_in_water_um2_per_um3": {"400 to 700 nm": 9.0, "700 to 1350 nm": 1.9}, "mean_interband_ε2_from_800_to_2500_nm": 2.2}, "structure": {"cell": {"a": 4.474, "c": 21.857}, "sites": [["Hg", "3a", 0, 0, 0], ["Cd", "3a", 0, 0, 0.4892], ["Te", "3a", 0, 0, 0.6189], ["Se", "3a", 0, 0, 0.1219]], "relaxed_in": "r²SCAN+rVV10", "starting_structure": "a calculated one from the Alexandria database"}, "ground_state": {"method": "r²SCAN+rVV10", "program": "dft", "energy_above_hull_meV_per_atom": 41, "magnetic_order": "none"}, "notes_on_the_results": {"notes": ["In this method it is a semimetal, whose few free carriers depend on how the Fermi level is smeared. Their plasma energy comes out about 0.1 eV, which is too rough to count as a value, and the plasmon gets none either.", "Up to 8 eV, the mean ε₂ of the transitions between bands has local peaks of 8.5 at 2.6 eV, 12 at 5.3 eV and 7.9 at 6.4 eV. It is already over 1 at 0.3 eV, the lowest energy that is looked at, so no onset is given.", "At 633 nm, depending on the polarisation, it reflects 31% across c and 29% along c, a contrast of 2 points.", "Between 0.5 and 5 eV, a small sphere of it in water absorbs with its most prominent peak at 4.56 eV, where its cross-section for each volume is 31 μm² per μm³ and ε is 3.3 + 7.5i for the polarisation that absorbs most. The sphere's plasmon needs ε₁ near −3.5 and a small ε₂.", "From 5.78 eV to 5.84 eV, ε₁ is negative for one polarisation and positive for another. But to count as hyperbolic it has to be larger in size than ε₂ in both, and no such range is 0.05 eV wide. Within that stretch it comes nearest at 5.79 eV, where ε is −0.13 + 6.9i across c and 0.10 + 6.0i along c.", "The remaining notes are on the crystal's structure and ground state.", "The ground state's bands, in r²SCAN+rVV10, touch or overlap only slightly, and that functional can close a real gap."]}, "run_times": {"this_property": ["r²SCAN+rVV10 single point with independent-particle optics (4 atoms, 500 k-points, 35 empty bands): 34 min on 4 vCPUs (AMD EPYC)."]}}